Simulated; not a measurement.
{"formula": "Ti3Sn7O20", "space_group": "Cmmm", "property": "Mössbauer parameters", "of": {"nucleus": "119Sn"}, "method": {"name": "r²SCAN", "program": "dft", "known_error": "In our tests its isomer shifts missed 27 measured ones by 0.12 mm/s on average, and its splittings were typically a quarter off, and too large for tin(II)."}, "notes": ["The parameters are for atoms at rest. Velocities are for the γ ray of 23.87 keV. The splitting has the sign of eQVzz, for the excited level's tabulated quadrupole moment Q of −132 mb (Stone, IAEA, INDC(NDS)-0833, 2021). A site's number counts its element's sites in the structure's order.", "The isomer shift is against CaSnO₃ or SnO₂, from the density at the nucleus by a straight line that is fitted to the measured shifts of 27 sites. How well it ranks similar crystals hasn't been tested.", "Spin–orbit coupling is left out, which can move the gradients at and beside Sn. In our tests it moved some heavy elements' by next to nothing, and Bi's in Bi₂Se₃ by over half.", "Where the asymmetry is near 1, the signs and Vzz's axis say little.", "The remaining notes are on the crystal's structure and ground state.", "The gap in r²SCAN is typically 20 to 30% too narrow, by our tests."], "values": {"sites": {"Sn1": {"isomer_shift_mm_per_s": 0.04, "quadrupole_splitting_mm_per_s": -0.55, "Vzz_1e21_V_per_m2": 6.61, "asymmetry": 0.08, "Vzz_axis": "along b"}, "Sn2": {"isomer_shift_mm_per_s": 0.06, "quadrupole_splitting_mm_per_s": -0.4, "Vzz_1e21_V_per_m2": 4.35, "asymmetry": 0.79, "Vzz_axis": "along a"}, "Sn3": {"isomer_shift_mm_per_s": 0.06, "quadrupole_splitting_mm_per_s": -0.42, "Vzz_1e21_V_per_m2": 4.47, "asymmetry": 0.93, "Vzz_axis": "along a"}, "Sn4": {"isomer_shift_mm_per_s": 0.06, "quadrupole_splitting_mm_per_s": -0.4, "Vzz_1e21_V_per_m2": 4.43, "asymmetry": 0.76, "Vzz_axis": "along b"}}, "mean_isomer_shift_mm_per_s": 0.06}, "structure": {"cell": {"a": 6.657, "b": 6.662, "c": 15.678}, "sites": [["Ti", "2a", 0, 0, 0], ["Ti", "4l", 0, 0.5, 0.2995], ["Sn", "2c", 0.5, 0, 0.5], ["Sn", "4k", 0, 0, 0.1993], ["Sn", "4k", 0, 0, 0.3975], ["Sn", "4l", 0, 0.5, 0.0995], ["O", "4h", 0.1942, 0, 0.5], ["O", "4i", 0, 0.2972, 0], ["O", "8n", 0, 0.3088, 0.2032], ["O", "8n", 0, 0.3092, 0.3955], ["O", "8o", 0.1912, 0, 0.0959], ["O", "8o", 0.2029, 0, 0.2987]], "relaxed_in": "r²SCAN", "starting_structure": "a calculated one from the Materials Project"}, "ground_state": {"method": "r²SCAN", "program": "dft", "energy_above_hull_meV_per_atom": 30, "magnetic_order": "none"}, "notes_on_the_results": {"notes": ["By Löwdin's projections, Sn1's valence shell holds 0.80 s and 1.43 p electrons, of which the p orbital along the axis of Vzz holds 0.46 electrons, and the two across it 0.48 each on average; Sn3's valence shell holds 0.80 s and 1.44 p electrons, of which the p orbital along the axis of Vzz holds 0.46 electrons, and the two across it 0.49 each on average; Sn4's valence shell holds 0.81 s and 1.44 p electrons, of which the p orbital along the axis of Vzz holds 0.46 electrons, and the two across it 0.49 each on average. These counts move charge from anions to cations, so they compare only between sites with like neighbours, and to about 0.03 electron. In our tests an imbalance of under 0.2 electron followed the gradient poorly. In a few test crystals an s electron was worth about +3.6 mm/s of shift, and a p electron −0.4."]}, "run_times": {"this_property": ["r²SCAN single point with electric field gradients (30 atoms, 120 k-points): 9 s on 16 vCPUs (AMD EPYC).", "r²SCAN single point (30 atoms, 120 k-points): 14 s on 16 vCPUs (AMD EPYC).", "Together these used 6.1 vCPU-minutes."]}}